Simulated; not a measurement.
{"formula": "KSr(BH4)3", "space_group": "Pna2_1", "property": "spontaneous polarisation and its reversal", "method": {"name": "r²SCAN, by the Berry phase along a path from a relaxed non-polar structure, at 0 K", "program": "The DFT code, with our own scripts for that structure, the path, the branch and the barrier", "known_error": "In our tests on 22 ferroelectric phases, the polarisation at 0 K was typically 28% from the one measured at finite temperature and usually too high, by half or more in all five with barriers under 5 meV per atom. At worst it was 6.6 times the measured one in SrBi₂Ta₂O₉ and 3.5 times in Sn₂P₂S₆, or 1.9 and 2.3 times other published values, which we took up only after seeing those misses. No measurement tests the barrier or the field."}, "notes": ["The polarisation by this route is the change from the reference, a non-polar structure halfway to the reversed crystal, on the one branch that the Berry phase follows over 8 points of a path from there to the crystal, which are interpolated and not relaxed. It is the charge that this route carries, and one that moves other atoms, or turns whole molecules, can give another size or the opposite sign.", "The reference was relaxed with its symmetry held, and is given with its own axes, origin and order of sites.", "References were sought only in the crystal's primitive cell. An antipolar order that needs a larger cell wasn't tried, and could lie far lower, even below the crystal.", "The remaining notes are on the crystal's structure and ground state.", "The gap in r²SCAN is typically 20 to 30% too narrow, by our tests."], "caution": "Some of these results are doubtful; see the notes after them.", "values": {"spontaneous_polarisation_μC_per_cm2": null, "switching_barrier_upper_bound_meV_per_atom": 209, "polar_well_depth_upper_bound_meV_per_atom": 134, "ideal_switching_field_upper_bound_MV_per_cm": null, "polarisation_by_this_route_μC_per_cm2": 5.2, "its_components_along_the_axes_μC_per_cm2": {"c": -5.2}, "quanta_between_branches_μC_per_cm2": {"c": 24.4}, "shifts_along_the_polarisation_Å": {"K": 0.34, "Sr": 0.12, "B1": -0.01, "B2": 0.44, "B3": -0.42, "H1": 0.14, "H2": 0.09, "H3": 0.03, "H4": -0.38, "H5": -0.74, "H6": -0.07, "H7": -0.04, "H8": -0.3, "H9": 0.24, "H10": -0.75, "H11": 0.87, "H12": 0.89}, "reference_band_gap_eV": 3.64, "reference_energy_above_the_crystal_meV_per_atom": 134, "reference_structure": {"space_group": "Pnna", "cell": {"a": 8.61, "b": 11.244, "c": 8.033}, "sites": [["K", "4c", 0.25, 0, 0.223], ["Sr", "4d", 0.6703, 0.25, 0.25], ["B", "4c", 0.25, 0, 0.8169], ["B", "8e", 0.0524, 0.233, 0.3839], ["H", "4d", 0.1365, 0.25, 0.25], ["H", "4d", 0.4048, 0.25, 0.25], ["H", "8e", 0.0476, 0.1713, 0.0487], ["H", "8e", 0.0703, 0.6832, 0.8723], ["H", "8e", 0.141, 0.0297, 0.7285], ["H", "8e", 0.1473, 0.1661, 0.446], ["H", "8e", 0.2053, 0.5811, 0.5947]]}}, "structure": {"cell": {"a": 8.133, "b": 8.059, "c": 11.247}, "sites": [["K", "4a", 0.025, 0.0084, -0.0176], ["Sr", "4a", 0.0312, 0.4959, 0.2523], ["B", "4a", 0.0594, 0.3961, 0.5138], ["B", "4a", 0.1522, 0.8282, 0.7066], ["B", "4a", 0.2536, 0.7823, 0.3169], ["H", "4a", 0.0004, 0.7059, 0.0811], ["H", "4a", 0.0509, 0.5163, -0.0248], ["H", "4a", 0.0111, 0.8015, 0.6759], ["H", "4a", 0.2077, 0.7433, 0.2178], ["H", "4a", 0.1811, 0.7066, 0.395], ["H", "4a", 0.1525, 0.9516, 0.7691], ["H", "4a", 0.1329, 0.3231, 0.435], ["H", "4a", 0.1565, 0.483, 0.5687], ["H", "4a", 0.1005, 0.2495, 0.8249], ["H", "4a", 0.2312, 0.9313, 0.3293], ["H", "4a", 0.2627, 0.3525, 0.1186], ["H", "4a", 0.2904, 0.2116, 0.262]], "relaxed_in": "r²SCAN", "starting_structure": "a calculated one from the Materials Project"}, "ground_state": {"method": "r²SCAN", "program": "dft", "energy_above_hull_meV_per_atom": 0, "magnetic_order": "none"}, "notes_on_the_results": {"notes": ["The polarisation is given as this route's and not as the crystal's, since the route carries so little charge for its barrier that a field is unlikely to drive it.", "The shifts of the crystal's sites run from the reference to the crystal, and are measured from the mean of the H atoms. The largest shift in any direction is 1.33 Å, of B.", "The path has a hump, 48% of the way from the crystal to the reference. It may be far smaller or absent on a better path, and another route could be easier. Without the hump, the barrier would be the reference's own height.", "No switching field is given, since the polarisation, as interpolated over 4 even steps, grows only slowly along part of the path, or falls there.", "The path has a gap at every point that was calculated.", "The search went on to far references, which take a large shear, or a shift of over 1.2 Å for some atom or 0.56 Å as a root mean square, but any that DFT was given couldn't be relaxed, or changed too far as it relaxed.", "The remaining notes are on the crystal's structure and ground state.", "The crystal's relaxation moved far from the starting structure."]}, "run_times": {"this_property": ["r²SCAN relaxation, 4 runs (68 atoms): from 9 s (3×3×3 k-mesh, 2 steps) to 66 s (18 k-points, 34 steps) on 16 vCPUs (Intel Xeon), summing to 2.5 min.", "r²SCAN single point, 3 runs (68 atoms, 72 k-points): 18 to 21 s each on 16 vCPUs (Intel Xeon), summing to 57 s.", "r²SCAN single point with band energies, 3 runs (68 atoms, 18 k-points): from 11 s (bands at 10 k-points) to 35 s (bands at 48 k-points) on 16 vCPUs (Intel Xeon), summing to 59 s.", "r²SCAN single point with Berry-phase polarisation, 8 runs (68 atoms, 3×3×3 k-mesh): 9 to 18 s each on 16 vCPUs (Intel Xeon), summing to 1.9 min.", "Together these used 1.7 vCPU-hours."]}}